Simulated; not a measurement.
{"material": "amorphous SiO₂/largely crystalline HfO₂ with an oxide layer of 75% Ga and 25% Sn", "family": "dipole layers between amorphous silica and largely crystalline hafnia", "design": {"dopant": "Ga", "codopant": "Sn", "share": 25}, "added_cations_1e14_per_cm2": {"Ga": 5.44, "Sn": 1.81}, "method": "Learned potentials made this structure. NEP89 quenched the two films, and PET-MAD relaxed them, and then, with every mass set to 25 u, melted the middle of the stack at 5000 K, held it at 3200 K for 4.5 ps, cooled it to 1400 K in 9 ps and then to 100 K, and relaxed it. r²SCAN at 500 eV (PAW, Γ point, dipole correction) then relaxed it for up to 12 steps, towards 0.12 eV/Å. Atoms tagged 0 stayed where the potentials put them, and those tagged 2 moved as one body. The undoped stacks' and crystalline oxides' values were calculated beforehand in the DFT code, with the same PAW files. A threshold shift is the vacuum step of a blank, which is the same stack with a layer of HfO₂, less this stack's.", "check_against_measurements": "This method missed its check: for six elements, differences between mean shifts were 0.32 V off, where 0.25 was allowed and predicting no change gives 0.44. That supports a large change's direction, and not its size. The other quantities are unchecked. No measured shift was compared for Ga. No measured shift was compared for Sn.", "limits": "There is no silicon channel, gate metal or fixed charge, and the layer was put at the interface by hand. The potentials have no explicit long-range electrostatics. PET-MAD's energies favour large dipoles more than r²SCAN's do, so it probably exaggerates differences between layers. The slab's free faces can set its gap. The melt's height is fixed by an assumed volume for each oxide, which the added thickness mostly repeats.", "note": "This is one small glass. Its step scatters from glass to glass by 0.6 to 1.2 V, depending on the layer, so only the mean of many is a prediction. A state's shares are as the DFT code divides it among the atoms, and another division would give other shares.", "zero_of_the_shifts": "The blank only adds HfO₂ to HfO₂, which should shift nothing, yet its vacuum step lies 0.26 ± 0.05 V from that of the stack with no layer, for an unknown cause. So the zero of these shifts is unsure by about that much, and those from the blank were mostly more negative than the measured ones.", "threshold_shift_of_all_cells_V": {"mean": 0.078, "standard_error": 0.067, "cells": 119, "mean_from_the_stack_with_no_layer": 0.344}, "r2SCAN": {"vacuum_step_hafnia_less_silica_eV": -0.832, "slab_gap_eV": 2.759, "highest_filled_state_shares": {"O": 0.95, "Si": 0.0, "Hf": 0.05, "Ga": 0.0, "Sn": 0.0}, "lowest_empty_state_shares": {"O": 0.54, "Si": 0.01, "Hf": 0.03, "Ga": 0.14, "Sn": 0.28}, "threshold_shift_V": -1.029, "largest_force_left_eV_per_angstrom": 0.104, "dopants": {"Ga": {"effective_coordination_number": 4.04, "oxygen_bond_angstrom": 1.882, "share_of_its_oxygens_on_Si": 0.26, "share_of_its_oxygens_on_Hf": 0.53}, "Sn": {"effective_coordination_number": 4.87, "oxygen_bond_angstrom": 2.023, "share_of_its_oxygens_on_Si": 0.2, "share_of_its_oxygens_on_Hf": 0.4}}, "Si_O_Si_bridges": 44, "oxygens_on_one_Si": 8, "O_O_bonds": 0}, "structure_from_the_learned_potentials": {"cell_angstrom": [10.5, 10.5, 29.0], "elements": "O O O O Si O Si O O O O O Si O O Si Si Si O Si Si O O O Si O Si O O Si O O O Si O O O O O Si Si O O Si O O O O O Si Si O O O O O O Si Si O Si O O O Si Si O O Si O O Si O Hf Hf O O O O O O O O O O O O Hf O O Hf Hf O O O Hf Hf O O Hf O Hf Hf O Hf Hf Hf Hf O O Hf O Hf O O O O O O O O O O Hf O O O O Hf Hf Hf Hf O O O O Hf O Hf O O Hf O O O Ga Sn Ga Ga O O O Ga O Ga O O Ga O O O O O Sn O", "tags": "010011110010000101000110111100010010000011101100100010111111000110101101212112222211122112221222111211121121112222121111211121222112122222212111111111111111111111111", "positions_angstrom": [[7.958, 3.794, 7.803], [6.169, 8.542, 10.162], [5.118, 6.359, 5.502], [9.864, 5.05, 6.252], [2.863, 9.772, 9.705], [0.846, 2.873, 9.978], [3.67, 4.201, 11.025], [7.572, 9.353, 12.146], [9.252, 0.925, 7.954], [0.346, 1.408, 5.821], [7.116, 4.22, 12.206], [6.62, 9.999, 7.816], [1.799, 3.466, 8.765], [5.679, 4.941, 7.591], [5.818, 0.955, 5.644], [1.123, 8.384, 11.739], [1.825, 1.175, 6.498], [7.163, 8.019, 11.307], [1.164, 7.209, 6.709], [4.845, 2.131, 6.194], [5.746, 4.946, 5.959], [6.511, 3.39, 9.857], [6.734, 1.589, 12.064], [1.703, 10.051, 6.504], [1.073, 1.396, 10.626], [6.403, 7.003, 12.294], [8.163, 4.508, 13.416], [3.181, 3.17, 15.216], [5.318, 7.782, 7.832], [0.31, 5.913, 7.283], [3.46, 8.271, 6.158], [4.728, 3.126, 11.657], [8.858, 8.914, 8.983], [5.643, 9.071, 8.766], [3.981, 7.758, 12.745], [2.117, 8.838, 8.583], [7.311, 4.863, 5.494], [4.976, 3.59, 5.442], [1.847, 2.175, 7.786], [2.095, 8.552, 6.984], [9.47, 7.529, 9.582], [2.48, 8.969, 11.069], [8.106, 0.592, 10.297], [9.296, 1.217, 6.324], [0.452, 9.483, 12.72], [3.193, 3.883, 9.51], [4.357, 10.012, 9.083], [9.771, 6.56, 8.309], [8.304, 7.087, 10.622], [6.4, 3.652, 8.275], [5.002, 7.804, 6.232], [8.697, 2.614, 5.748], [0.251, 7.772, 10.527], [8.28, 0.032, 5.775], [0.075, 0.223, 10.066], [9.085, 0.764, 12.933], [4.424, 5.66, 11.066], [9.182, 0.003, 9.258], [7.879, 0.442, 11.899], [1.361, 7.175, 12.822], [6.719, 10.214, 6.179], [3.318, 1.574, 5.921], [5.481, 2.404, 7.704], [0.99, 1.466, 12.253], [0.158, 0.483, 13.279], [8.514, 4.124, 6.306], [2.49, 0.812, 10.08], [6.064, 8.851, 5.554], [6.334, 3.038, 11.428], [9.594, 5.054, 12.898], [1.253, 4.799, 8.016], [4.889, 6.494, 12.374], [6.28, 2.403, 21.734], [9.455, 9.374, 19.386], [7.744, 2.401, 23.127], [0.199, 9.392, 17.719], [9.844, 4.128, 19.772], [1.026, 5.903, 21.737], [1.027, 9.408, 21.734], [1.029, 2.406, 21.744], [9.002, 9.416, 21.536], [3.791, 7.657, 23.493], [8.015, 0.26, 18.988], [2.438, 0.628, 19.657], [2.345, 4.15, 19.596], [6.597, 4.149, 23.556], [3.754, 9.418, 21.538], [1.104, 0.573, 16.859], [7.557, 5.627, 14.475], [3.789, 4.155, 23.504], [5.167, 7.652, 22.027], [7.749, 5.9, 23.126], [4.534, 7.714, 15.498], [1.352, 7.656, 23.546], [9.005, 2.404, 21.545], [5.161, 0.654, 22.026], [6.113, 4.22, 18.152], [5.438, 9.426, 17.782], [9.859, 1.674, 17.475], [10.411, 0.656, 22.029], [5.013, 0.618, 19.834], [6.205, 7.484, 18.385], [3.539, 9.547, 19.312], [6.602, 7.651, 23.552], [3.339, 5.849, 19.301], [6.332, 0.892, 18.306], [7.749, 9.405, 23.123], [3.29, 2.44, 19.405], [10.289, 0.673, 19.978], [4.756, 2.404, 17.843], [2.499, 5.903, 23.123], [6.276, 9.403, 21.737], [2.498, 2.405, 23.131], [9.037, 4.155, 23.5], [1.847, 8.36, 15.67], [1.345, 0.653, 23.555], [5.577, 4.254, 16.069], [9.762, 6.5, 17.684], [2.445, 7.748, 18.807], [7.235, 2.679, 19.0], [9.036, 0.653, 23.501], [10.324, 7.59, 19.962], [4.895, 4.102, 19.833], [9.046, 6.004, 19.458], [6.594, 0.654, 23.552], [2.94, 10.122, 17.311], [3.787, 0.656, 23.5], [1.348, 4.157, 23.558], [10.414, 7.656, 22.024], [9.167, 2.236, 19.384], [1.038, 7.398, 17.234], [10.413, 4.153, 22.032], [7.121, 5.683, 19.114], [9.004, 5.906, 21.54], [9.041, 7.657, 23.493], [3.756, 5.901, 21.54], [2.498, 9.408, 23.121], [3.754, 2.408, 21.545], [5.161, 4.15, 22.031], [10.129, 6.799, 15.337], [6.278, 5.899, 21.741], [8.898, 2.852, 16.056], [4.848, 7.734, 19.893], [0.13, 3.776, 15.763], [4.719, 5.5, 13.737], [1.744, 3.93, 16.589], [2.877, 7.414, 14.327], [4.329, 9.487, 16.195], [8.624, 6.086, 16.157], [6.874, 1.722, 16.444], [4.83, 5.919, 17.957], [7.929, 8.054, 19.138], [5.843, 5.987, 15.31], [2.035, 5.561, 14.609], [0.286, 5.955, 13.876], [2.495, 4.196, 12.133], [2.059, 5.589, 17.406], [3.133, 4.297, 13.808], [8.143, 4.387, 17.019], [2.018, 2.312, 17.52], [8.295, 3.116, 14.218], [0.519, 0.671, 14.876], [6.953, 6.933, 16.526], [4.964, 2.298, 15.798], [4.611, 0.461, 15.155]]}, "structure_after_r2SCAN": {"cell_angstrom": [10.5, 10.5, 29.0], "elements": "O O O O Si O Si O O O O O Si O O Si Si Si O Si Si O O O Si O Si O O Si O O O Si O O O O O Si Si O O Si O O O O O Si Si O O O O O O Si Si O Si O O O Si Si O O Si O O Si O Hf Hf O O O O O O O O O O O O Hf O O Hf Hf O O O Hf Hf O O Hf O Hf Hf O Hf Hf Hf Hf O O Hf O Hf O O O O O O O O O O Hf O O O O Hf Hf Hf Hf O O O O Hf O Hf O O Hf O O O Ga Sn Ga Ga O O O Ga O Ga O O Ga O O O O O Sn O", "tags": "010011110010000101000110111100010010000011101100100010111111000110101101212112222211122112221222111211121121112222121111211121222112122222212111111111111111111111111", "positions_angstrom": [[7.958, 3.794, 7.803], [6.184, 8.531, 10.147], [5.118, 6.359, 5.502], [9.864, 5.05, 6.252], [2.866, 9.768, 9.707], [0.852, 2.874, 9.976], [3.675, 4.15, 10.96], [7.566, 9.294, 12.145], [9.252, 0.925, 7.954], [0.346, 1.408, 5.821], [7.066, 4.128, 12.135], [6.62, 9.999, 7.816], [1.799, 3.466, 8.765], [5.679, 4.941, 7.591], [5.818, 0.955, 5.644], [1.122, 8.345, 11.698], [1.825, 1.175, 6.498], [7.149, 7.972, 11.299], [1.164, 7.209, 6.709], [4.845, 2.131, 6.194], [5.746, 4.946, 5.959], [6.499, 3.322, 9.834], [6.669, 1.492, 12.041], [1.703, 10.051, 6.504], [1.072, 1.393, 10.619], [6.373, 6.951, 12.26], [8.154, 4.368, 13.306], [3.1, 2.998, 15.076], [5.318, 7.782, 7.832], [0.31, 5.913, 7.283], [3.46, 8.271, 6.158], [4.683, 3.035, 11.607], [8.858, 8.914, 8.983], [5.643, 9.071, 8.766], [3.925, 7.644, 12.677], [2.117, 8.838, 8.583], [7.311, 4.863, 5.494], [4.976, 3.59, 5.442], [1.847, 2.175, 7.786], [2.095, 8.552, 6.984], [9.457, 7.525, 9.571], [2.484, 8.953, 11.059], [8.077, 0.556, 10.28], [9.296, 1.217, 6.324], [0.441, 9.432, 12.675], [3.221, 3.849, 9.442], [4.357, 10.012, 9.083], [9.771, 6.56, 8.309], [8.302, 7.057, 10.609], [6.4, 3.652, 8.275], [5.002, 7.804, 6.232], [8.697, 2.614, 5.748], [0.256, 7.77, 10.474], [8.28, 0.032, 5.775], [0.067, 0.231, 10.056], [9.073, 0.705, 12.879], [4.461, 5.587, 10.983], [9.177, -0.0, 9.254], [7.85, 0.382, 11.879], [1.316, 7.098, 12.736], [6.719, 10.214, 6.179], [3.318, 1.574, 5.921], [5.481, 2.404, 7.704], [0.982, 1.435, 12.243], [0.14, 0.424, 13.228], [8.514, 4.124, 6.306], [2.485, 0.806, 10.072], [6.064, 8.851, 5.554], [6.288, 2.938, 11.387], [9.571, 4.924, 12.763], [1.253, 4.799, 8.016], [4.869, 6.408, 12.316], [6.136, 2.18, 21.573], [9.316, 9.157, 19.244], [7.6, 2.178, 22.966], [0.091, 9.186, 17.597], [9.715, 3.909, 19.618], [0.882, 5.681, 21.576], [0.883, 9.185, 21.573], [0.885, 2.184, 21.583], [8.858, 9.194, 21.375], [3.647, 7.434, 23.332], [7.891, 0.05, 18.815], [2.293, 0.416, 19.486], [2.234, 3.938, 19.437], [6.453, 3.926, 23.395], [3.61, 9.195, 21.377], [1.013, 0.383, 16.79], [7.528, 5.466, 14.362], [3.645, 3.932, 23.343], [5.023, 7.429, 21.866], [7.605, 5.678, 22.965], [4.461, 7.548, 15.41], [1.208, 7.433, 23.385], [8.861, 2.182, 21.384], [5.017, 0.431, 21.865], [6.01, 4.012, 17.998], [5.362, 9.226, 17.629], [9.758, 1.49, 17.344], [10.267, 0.434, 21.868], [4.876, 0.425, 19.669], [6.085, 7.275, 18.233], [3.409, 9.339, 19.175], [6.458, 7.429, 23.391], [3.234, 5.637, 19.145], [6.212, 0.68, 18.14], [7.605, 9.182, 22.962], [3.182, 2.229, 19.254], [10.149, 0.456, 19.824], [4.641, 2.199, 17.677], [2.355, 5.681, 22.962], [6.132, 9.18, 21.576], [2.354, 2.182, 22.97], [8.893, 3.933, 23.339], [1.763, 8.209, 15.565], [1.201, 0.431, 23.394], [5.507, 4.048, 15.909], [9.675, 6.27, 17.543], [2.328, 7.55, 18.682], [7.101, 2.462, 18.855], [8.892, 0.43, 23.34], [10.196, 7.37, 19.802], [4.77, 3.89, 19.67], [8.914, 5.781, 19.302], [6.45, 0.431, 23.391], [2.862, 9.935, 17.188], [3.643, 0.434, 23.339], [1.204, 3.935, 23.397], [10.27, 7.434, 21.863], [9.023, 2.023, 19.246], [0.923, 7.228, 17.111], [10.269, 3.93, 21.871], [6.986, 5.474, 18.975], [8.86, 5.684, 21.379], [8.897, 7.435, 23.332], [3.612, 5.679, 21.379], [2.354, 9.186, 22.96], [3.61, 2.186, 21.384], [5.017, 3.927, 21.87], [10.052, 6.665, 15.207], [6.134, 5.677, 21.58], [8.809, 2.665, 15.932], [4.722, 7.518, 19.732], [0.025, 3.627, 15.661], [4.671, 5.379, 13.642], [1.628, 3.753, 16.493], [2.818, 7.258, 14.252], [4.241, 9.315, 16.071], [8.561, 5.901, 16.021], [6.776, 1.526, 16.287], [4.72, 5.702, 17.786], [7.81, 7.826, 18.981], [5.794, 5.784, 15.195], [1.964, 5.42, 14.485], [0.232, 5.853, 13.746], [2.466, 4.166, 12.018], [1.965, 5.414, 17.269], [3.067, 4.159, 13.708], [8.048, 4.192, 16.891], [1.928, 2.128, 17.38], [8.285, 2.966, 14.078], [0.468, 0.57, 14.824], [6.878, 6.732, 16.398], [4.866, 2.11, 15.642], [4.481, 0.287, 15.024]]}, "run_times": ["melt and quench of 2 cells with the learned potential PET-MAD, 64 runs (165 atoms): 4,170 to 7,216 s each on 4 vCPUs (AMD EPYC).", "r²SCAN relaxation, 128 runs (165 atoms): 129 to 1,462 s each on 16 vCPUs (AMD EPYC, Intel Xeon).", "HSE06 single point, 4 runs (165 atoms): 573 to 1,313 s each on 16 vCPUs (AMD EPYC, Intel Xeon)."]}